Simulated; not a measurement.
{"step": "H in the O vacancy → the vacancy + H on a nearby anion, in a cell of charge +1", "site": "a vacancy of O", "place": "0.4 Å into the amorphous HfSiO₄ from interface 1, the upper (001) face of Si under HfSiO₄", "stack": "HfSiO₄ on Si(001)", "series": ["the reactions of one O vacancy (at O110, a vacancy of O) in a stack of HfSiO₄ on Si(001), by the reagent", "the step H in the O vacancy → the vacancy + H on a nearby anion, in a cell of charge +1, at the O vacancy of amorphous HfSiO₄ in a stack of HfSiO₄ on Si(001), by its depth at interface 1, the upper (001) face of Si under HfSiO₄"], "model": "The clean cell has 234 atoms and is 10.9 × 10.9 Å in the plane. It repeats 17 Å of Si and 16 Å of amorphous HfSiO₄, with no vacuum. The cell is a periodic stack of 17 Å of Si(001), at its own r²SCAN lattice in the plane, and 16 Å of amorphous HfSiO₄, of about 5.5 g/cm³. The channel's two faces have 24 Si–O and 4 Si–H bonds, and 2 Si–Si between their own atoms. The film has just enough oxygen to close every shell. The learned potentials NEP89 and PET-MAD melted the film and cooled it over about 160 ps, with restraints that kept the faces' chosen bonds, the layers and a small dipole, and kept it from crystallising. It was chosen from several such quenches for a clean gap and a weak field in the channel, in r²SCAN. r²SCAN made and undid 24 defects in it, to let it settle, and relaxed its atoms and its period. A real interface has many local structures, and this is only one model.", "method": "Plane-wave PAW DFT in our DFT code, with waves that fade out about a cutoff of 510 eV and end at 561, the one k-point (¼, ¼, ¼) and 0.01 eV of Gaussian smearing. A model of springs sketched routes for this step, with its possible partners and the sides from which they meet. A learned potential followed those, and proposed 4 routes. The meta-GGA r²SCAN took a single point at each one's top, and relaxed the ends of each, with all atoms free in a fixed lattice. It ran a climbing-image nudged elastic band of five inner images on 2 of them, and the one with about the lowest top is given, with a preference for the named bonds and for low ends. The screened hybrid HSE06 then relaxed that route's ends and band again. The values in the double range-separated hybrid HISS are single points on HSE06's structures. A charge's periodic images are removed by this study's own solution of Komsa and Pasquarello's model for layered dielectrics. A band edge is the bulk's in the same functional, lined up by the potential in its layer. Every functional's start, top and end were solved with a search for lower electronic states. This is one step at one site of one model, and another mechanism can be lower. The energies have no vibrations, tunnelling or temperature.", "known_errors": "Against 10 measured activation energies of H₂'s reaction with dangling bonds and of the H's loss, with zero-point terms, HSE06 was 0.35 eV off on average (16% of their size). That missed our marks, but beat predicting no change between like cases. The others' mean misses were: HISS 0.36 eV (17%), r²SCAN 0.39 eV (18%). At the Si and Ge of a channel, its barriers counted from H₂ in the gas were on average 0.33 eV too low (21%), and its energies to free an H atom 0.48 eV too high (18%). Some of the measured barriers count from H₂ dissolved in the oxide, which could move that first error by 0.1 eV (6%) either way. Those are all in Si, SiGe, SiC or SiO₂, and no other material's, passivant's or step's energy was checked. In 162 cases drawn at random, a wider search from another seed found a top over 0.1 eV lower in r²SCAN for 11, by up to 1.05 eV (65% of its barrier). In 124 cases, VASP's r²SCAN barrier on the same structures differed by 0.01 eV on average (0.9%).", "notes": ["In r²SCAN another route's end, with the products placed otherwise, lies 0.47 eV under this one's, so the barrier from there is that much higher."], "conventions": "The reaction energy is the end's less the start's. Each is this route's own local minimum, with the reactants or the products side by side, and their lowest form can lie well under it. Atoms keep their numbers in the clean stack, but for added ones and the site's own H, which follow those, and z runs across the layers. Each near atom is given in one periodic image, so a bond may cross the cell's edge. An IAO charge is an atom's charge in our DFT code's intrinsic atomic orbitals. This thin cell's gap is wider than the bulk's, so it can hold a carrier on atoms that it would leave in a thick layer.", "bonds_in_HSE06": {"broken": ["Si99–H235", "Hf178–H235"], "formed": ["Si99–Hf178", "O171–H235"]}, "barrier_eV": {"HSE06": 1.89, "HISS": 2.08, "r²SCAN": 1.9}, "reverse_barrier_eV": {"HSE06": 0.41, "HISS": 0.46, "r²SCAN": 0.34}, "reaction_energy_eV": {"HSE06": 1.48, "HISS": 1.62, "r²SCAN": 1.56}, "agreement_of_the_functionals": {"spread_of_the_barrier": "0.19 eV, or 10% of HSE06's barrier", "all_give_the_reaction_energy_one_sign": true}, "paths": {"HSE06": {"distance_along_it_angstrom": [0.0, 0.68, 1.27, 1.99, 2.49, 2.95, 3.36], "uncorrected_energy_eV": [0.0, 0.11, 0.65, 1.9, 1.71, 1.52, 1.49], "lengths_angstrom": {"Si99–Hf178": [3.48, 3.44, 3.26, 3.05, 2.93, 2.84, 2.81], "Si99–H235": [1.54, 1.53, 1.54, 1.92, 2.2, 2.35, 2.38], "O171–H235": [2.48, 2.28, 1.89, 1.16, 1.0, 1.01, 1.02], "Hf178–H235": [2.06, 1.99, 2.0, 2.15, 2.46, 2.77, 2.85]}}, "r²SCAN": {"distance_along_it_angstrom": [0.0, 0.49, 0.98, 1.55, 2.1, 2.69, 3.27], "uncorrected_energy_eV": [0.0, 0.03, 0.27, 1.05, 1.91, 1.71, 1.57], "lengths_angstrom": {"Si99–Hf178": [3.45, 3.42, 3.36, 3.14, 3.01, 2.88, 2.79], "Si99–H235": [1.54, 1.53, 1.52, 1.59, 1.94, 2.25, 2.38], "O171–H235": [2.48, 2.41, 2.13, 1.72, 1.14, 1.0, 1.02], "Hf178–H235": [2.04, 2.0, 1.96, 2.0, 2.15, 2.56, 2.85]}}}, "hydrogen's_vibrations_in_r²SCAN": {"moving_atoms_with_all_others_held": ["H235"], "harmonic_modes_per_cm": {"start": [735, 795, 2007], "top": ["585i", 971, 1613], "end": [997, 1259, 2565]}, "zero_point_energy_to_add_eV": {"barrier": {"H": -0.059, "D": -0.042}, "reverse_barrier": {"H": -0.139, "D": -0.098}, "reaction_energy": {"H": 0.08, "D": 0.056}}}, "rates": {"about": "Estimates as (kT/h) exp(−barrier/kT), with any zero-point term above, and with no entropy or tunnelling. They are for atoms that already lie as at that end, so the supply of a reactant isn't in them. A barrier under 0.15 eV has none, nor has a path with no top between its ends, or an end that is held or that lies over a dip. The isotope ratio is from the harmonic partition functions of the modes above. An error of 0.1 eV is a factor of 18 at 125 °C, and of 6 at 400 °C.", "forward at 125 °C": {"log10_per_second": {"HSE06": -10.3, "HISS": -12.7, "r²SCAN": -10.4}, "spread_in_decades": 2.4, "rate_over_that_with_D_for_every_moving_H": 1.8}, "forward at 400 °C": {"log10_per_second": {"HSE06": -0.6, "HISS": -2.0, "r²SCAN": -0.6}, "spread_in_decades": 1.4, "rate_over_that_with_D_for_every_moving_H": 1.6}, "reverse at 125 °C": {"log10_per_second": {"HSE06": 9.5, "HISS": 8.9, "r²SCAN": 10.4}, "spread_in_decades": 1.5, "rate_over_that_with_D_for_every_moving_H": 3.3}, "reverse at 400 °C": {"log10_per_second": {"HSE06": 11.1, "HISS": 10.7, "r²SCAN": 11.6}, "spread_in_decades": 0.9, "rate_over_that_with_D_for_every_moving_H": 2.1}}, "electrons_in_HSE06": {"gap of Si, eV": 1.13, "start": {"iao_charges": {"H235": -0.2, "Si99": 0.75, "Hf178": 1.62, "O171": -0.86}}, "top": {"iao_charges": {"H235": 0.23, "Si99": 0.36, "Hf178": 1.51, "O171": -0.79}}, "end": {"iao_charges": {"H235": 0.39, "Si99": 0.22, "Hf178": 1.47, "O171": -0.78}}}, "ends_in_HSE06": {"start": [{"atom": "H235", "bonds_angstrom": {"Si99": 1.539, "Hf178": 2.06}, "bond_angles_degrees": [150.8]}, {"atom": "Si99", "bonds_angstrom": {"H235": 1.539, "O106": 1.626, "Si89": 2.316, "Si96": 2.321}, "bond_angles_degrees": [102.9, 103.3, 108.2, 108.3, 113.4, 119.4]}, {"atom": "Hf178", "bonds_angstrom": {"O203": 1.909, "O111": 1.931, "H235": 2.06, "O170": 2.108, "O171": 2.18, "O192": 2.331}}, {"atom": "O171", "bonds_angstrom": {"Si162": 1.672, "Hf134": 2.168, "Hf178": 2.18}, "bond_angles_degrees": [102.7, 116.9, 134.1]}], "end": [{"atom": "H235", "bonds_angstrom": {"O171": 1.018}}, {"atom": "Si99", "bonds_angstrom": {"O106": 1.721, "Si96": 2.348, "Si89": 2.349, "Hf178": 2.807}, "bond_angles_degrees": [101.7, 105.8, 106.5, 108.8, 110.8, 121.5]}, {"atom": "Hf178", "bonds_angstrom": {"O111": 1.896, "O203": 1.92, "O170": 2.11, "O171": 2.504, "O192": 2.591, "Si99": 2.807}}, {"atom": "O171", "bonds_angstrom": {"H235": 1.018, "Si162": 1.737, "Hf134": 2.311, "Hf178": 2.504}, "bond_angles_degrees": [95.4, 99.4, 101.2, 112.2, 118.1, 129.3]}]}, "near_atoms_in_HSE06_angstrom": {"start": {"H235": [1.08, 0.15, -0.94], "O171": [-0.23, 0.3, 1.16], "Si99": [0.3, -0.37, -2.17], "Hf178": [1.41, 1.58, 0.5], "O106": [-0.74, -1.44, -1.52], "Si162": [-0.32, -1.18, 1.93], "O227": [0.75, -2.3, 1.37], "Hf134": [-1.79, 1.74, 1.62], "O170": [-0.08, 2.98, 1.0], "O115": [-2.43, 1.99, -0.23], "O203": [2.76, 0.68, 1.51], "O183": [-1.7, -1.95, 1.69], "O111": [2.49, 2.17, -0.99], "Si96": [-0.93, 1.28, -3.25], "O232": [-0.06, -0.8, 3.49], "Si102": [-1.75, -2.68, -1.97], "Si89": [1.91, -1.54, -3.34], "O169": [-0.71, 1.81, 3.57], "O113": [-1.88, -3.57, -0.64], "O202": [-2.96, 0.67, 2.91], "O192": [2.21, 3.61, 1.31], "Si132": [-0.33, 0.49, 4.44], "Si138": [0.72, 4.26, 1.68], "Si127": [4.35, 0.86, 1.86], "Si100": [3.48, 2.88, -2.06]}, "top, those over 0.1 Å from the start": {"H235": [0.0, 0.0, 0.0], "O171": [-0.29, 0.13, 1.11], "Si99": [0.33, -0.22, -1.88], "Hf178": [1.45, 1.54, 0.35], "Si162": [-0.36, -1.34, 1.99], "O227": [0.71, -2.4, 1.38], "O170": [-0.05, 2.86, 1.0], "O203": [2.75, 0.62, 1.41], "O183": [-1.75, -2.07, 1.74], "O111": [2.57, 2.16, -1.06], "Si89": [1.9, -1.41, -3.2]}, "end, those over 0.1 Å from the start": {"H235": [-0.73, -0.46, 0.13], "O171": [-0.46, -0.04, 1.02], "Si99": [0.45, -0.13, -1.9], "Hf178": [1.42, 1.42, 0.23], "O106": [-0.73, -1.23, -1.3], "Si162": [-0.41, -1.44, 2.05], "O227": [0.68, -2.47, 1.42], "O170": [-0.02, 2.75, 1.01], "O203": [2.71, 0.55, 1.35], "O183": [-1.79, -2.17, 1.82], "O111": [2.6, 2.24, -1.01], "Si102": [-1.66, -2.51, -1.9], "Si89": [1.9, -1.42, -3.23], "O169": [-0.75, 1.71, 3.53], "Si138": [0.71, 4.11, 1.66], "Si127": [4.27, 0.78, 1.8], "Si100": [3.56, 2.96, -2.11]}}, "other_routes_in_r²SCAN": ["Its top lies 0.01 eV over the given one's."], "run_times": ["r²SCAN relaxation in our DFT code (234 atoms): 97 s on 16 vCPUs (AMD EPYC).", "r²SCAN single point with a search for lower states in our DFT code, 4 runs (234 atoms): 191 to 771 s each on 16 vCPUs (AMD EPYC, Intel Xeon).", "sketches of the reaction's routes from a model of springs: 4 s on 2 vCPUs (AMD EPYC).", "searches for saddles and their ends with a learned potential, and not DFT (234 atoms): 46 s on one shared H100.", "r²SCAN single point in our DFT code, 4 runs (234 atoms): 47 to 121 s each on 16 vCPUs (AMD EPYC 9755, AMD EPYC 9R45).", "r²SCAN relaxation of a reaction's end in our DFT code, 8 runs (234 atoms): 86 to 304 s each on 16 vCPUs (AMD EPYC, AMD EPYC 9755, AMD EPYC 9R45, Intel Xeon, Intel Xeon 6975P-C).", "r²SCAN elastic band in our DFT code, 2 runs (234 atoms): 866 to 1,464 s each on 16 vCPUs (AMD EPYC 9755, Intel Xeon).", "HSE06 relaxation in our DFT code (234 atoms): 419 s on 16 vCPUs (AMD EPYC).", "HSE06 single point with a search for lower states in our DFT code (234 atoms): 46 s on one H200.", "HSE06 relaxation of a reaction's end in our DFT code, 2 runs (234 atoms): 657 to 2,054 s each on 16 vCPUs (Intel Xeon).", "HSE06 elastic band in our DFT code (234 atoms): 4,208 s on 32 vCPUs (AMD EPYC 9755).", "HSE06 single point with a search for lower states in our DFT code, 3 runs (234 atoms): 47 to 52 s each on one H100.", "HISS single point with a search for lower states in our DFT code, 4 runs (234 atoms): 66 to 94 s each on one H100.", "r²SCAN displacements of hydrogen in our DFT code, 3 runs (234 atoms): 326 to 488 s each on 16 vCPUs (Intel Xeon)."]}